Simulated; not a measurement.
{"subject": "Segregation of S in place of Al to the coincidence interface of RuAl(110) with Ti(0001)", "series": ["Guests in place of Al at the coincidence interface of RuAl(110) with Ti(0001), in which the guest changes", "S in place of Al at the interfaces of RuAl (CsCl type), in which the other material or the faces that meet changes"], "method": "Plane-wave PAW r²SCAN, at a cutoff of 450 eV, with no spin–orbit coupling, zero-point energy or entropy. The periodic cell has 192 sites and one guest for every 1.26 nm² of the interface, 9.9 Å from its images. Its size is fixed, and its second interface, whose atoms are held, is 12.8 Å away across the RuAl. The learned potential PET-MAD proposed forms at the interface from 80 starts. r²SCAN relaxed 10 of those forms, mostly the likeliest to be lowest. The perfect crystal, in a cell of 128 sites, was searched likewise. Throughout, the perfect crystal included, the guest replaces one Al atom. It may prefer another sort of site, which isn't compared here. A guest beside a vacancy wasn't tried, and a large one may lie lower there. Nor was it tried on the sites of the Ti or inside that, where it may lie lower. Relaxations ran to 0.015 eV/Å, looser than the program's default, on 3 k-points with a Gaussian smearing of 0.25 eV. Each energy is a single point on 20 k-points, at a smearing of 0.15 eV, with a search for lower electronic states, extrapolated to no smearing. In those the program solves a few k-points and interpolates to the rest, which isn't its default, and the search's trials take a coarser mesh. The other cells' meshes are about as dense. The other methods are such single points on r²SCAN's lowest structures, scaled to their own volume of RuAl: PBEsol (360 eV, lengths × 0.9975) and RPBE (360 eV, lengths × 1.0131). Neighbours are an element's atoms up to 1.25 times as far as its nearest. A Bader charge is left out where the program warned that the basins are ill-defined. A segregation energy is a form's energy less that of the guest's lowest form in the perfect crystal, so a negative one means that the interface binds it. Whether the guest would dissolve or precipitate isn't tested.", "known_errors": "In our tests on 6 cases at interfaces, twice the area moved the lowest segregation energy by 0.04 eV on average (8% of the mean size, and at most 0.11 eV), and the change in the work of separation by 0.07 eV on average (8% of the mean size, and at most 0.18 eV). Harder searches on other potentials found a form over 0.05 eV lower, in the bulk or at the interface, in none of 20 random cases, and on the faces in 4 of 20. None of those tests had a compound wire or SiO2. ", "lab_check": "Too few measurements could be compared to pass or fail our segregation energies at interfaces. Against the only one, a loosely measured enthalpy at Al's interface with Al₂O₃, r²SCAN bound the guest too weakly, by 57% of the measured size.", "clean_interface": {"method": "r²SCAN", "surface_cells_of_wire_and_partner": [10, 18], "angle_between_their_shortest_lattice_vectors_deg": 5.3, "wire_strain_percent": 0, "partner_principal_strains_percent": [-2.2, -4.2], "wire_thickness_A": 12.8, "partner_thickness_A": 9.5, "wire_atoms_in_a_full_layer": 20, "wire_atoms_added_at_the_interface": 0, "wires_outer_layers": [{"atoms": 20, "spacing_from_the_partners_first_layer_A": 2.24}], "pairs_across_the_interface": {"Al-Ti": {"shortest_A": 2.73, "within_3.37_A": {"pairs_per_nm2": 25.4, "mean_A": 2.95}}, "Ru-Ti": {"shortest_A": 2.46, "within_3.67_A": {"pairs_per_nm2": 31.8, "mean_A": 2.91}}}, "work_of_separation_J_m2": 4.82, "work_of_parting_one_layer_within_the_wire_J_m2": 4.22, "found_by": "learned potentials' searches over translations and the number of the wire's formula units, with the lowest forms relaxed in r²SCAN. The orientation and termination were chosen, and the interface was kept sharp."}, "in_the_perfect_crystal": [{"form": "in place of Al", "r²SCAN": {"site_without_the_guest": {"neighbours": "8 Ru at a mean 2.58 Å and 6 Al at a mean 2.98 Å", "Voronoi_volume_A3": 13.3}, "guest_to_neighbours_A": {"Ru": [2.46, 2.46, 2.46, 2.46, 2.47, 2.47, 2.47, 2.47], "Al": [3.1, 3.1, 3.1, 3.1, 3.1, 3.1]}, "guest_Voronoi_volume_A3": 12.2, "largest_move_of_the_host_A": 0.12, "guest_Bader_charge_e": -0.59, "guest_Hirshfeld_moment_muB": 0.0}, "PBEsol": {"guest_Hirshfeld_moment_muB": 0.0}, "RPBE": {"guest_Hirshfeld_moment_muB": 0.0}}], "at_the_interface": [{"form": "in place of Al, 1.3 Å from the plane", "such_places_per_nm2": 0.79, "r²SCAN": {"site_without_the_guest": {"neighbours": "6 Ru at a mean 2.56 Å, 3 Ti at a mean 2.90 Å and 4 Al at a mean 2.94 Å", "Voronoi_volume_A3": 13.8}, "guest_to_neighbours_A": {"Ru": [2.29, 2.34, 2.4, 2.41, 2.6], "Ti": [2.45, 2.83], "Al": [2.86, 3.01, 3.12, 3.21]}, "guest_Voronoi_volume_A3": 12.7, "largest_move_of_the_host_A": 0.38, "guest_Hirshfeld_moment_muB": 0.0, "segregation_energy_eV": -0.51}, "PBEsol": {"guest_Hirshfeld_moment_muB": 0.0}, "RPBE": {"guest_Hirshfeld_moment_muB": 0.0}}, {"form": "in place of Al, 1.3 Å from the plane", "such_places_per_nm2": 0.79, "r²SCAN": {"site_without_the_guest": {"neighbours": "6 Ru at a mean 2.56 Å, 3 Ti at a mean 2.88 Å and 4 Al at a mean 2.93 Å", "Voronoi_volume_A3": 13.7}, "guest_to_neighbours_A": {"Ru": [2.32, 2.36, 2.41, 2.44, 2.56, 2.81], "Ti": [2.51, 2.84, 2.92], "Al": [2.93, 3.04, 3.13, 3.16]}, "guest_Voronoi_volume_A3": 12.7, "largest_move_of_the_host_A": 0.24, "guest_Hirshfeld_moment_muB": 0.0, "segregation_energy_eV": -0.5}}, {"form": "in place of Al, 1.3 Å from the plane", "such_places_per_nm2": 0.79, "r²SCAN": {"site_without_the_guest": {"neighbours": "6 Ru at a mean 2.55 Å, 3 Ti at a mean 2.91 Å and 4 Al at a mean 2.94 Å", "Voronoi_volume_A3": 13.8}, "guest_to_neighbours_A": {"Ru": [2.29, 2.36, 2.36, 2.38, 2.51], "Ti": [2.48, 2.97], "Al": [2.84, 3.05, 3.06, 3.18]}, "guest_Voronoi_volume_A3": 12.6, "largest_move_of_the_host_A": 0.35, "guest_Hirshfeld_moment_muB": 0.0, "segregation_energy_eV": -0.47}}, {"form": "in place of Al, 1.2 Å from the plane", "such_places_per_nm2": 0.79, "r²SCAN": {"site_without_the_guest": {"neighbours": "6 Ru at a mean 2.57 Å, 3 Ti at a mean 2.98 Å and 4 Al at a mean 2.95 Å", "Voronoi_volume_A3": 14.3}, "guest_to_neighbours_A": {"Ru": [2.28, 2.33, 2.35, 2.35, 2.79], "Ti": [2.41, 2.75], "Al": [2.76, 3.05, 3.13, 3.17]}, "guest_Voronoi_volume_A3": 12.8, "largest_move_of_the_host_A": 0.62, "guest_Hirshfeld_moment_muB": 0.0, "segregation_energy_eV": -0.45}}, {"form": "in place of Al, 1.3 Å from the plane", "such_places_per_nm2": 0.79, "r²SCAN": {"site_without_the_guest": {"neighbours": "6 Ru at a mean 2.55 Å, 3 Ti at a mean 2.90 Å and 4 Al at a mean 2.93 Å", "Voronoi_volume_A3": 13.7}, "guest_to_neighbours_A": {"Ru": [2.31, 2.37, 2.39, 2.4, 2.5, 2.76], "Ti": [2.54, 2.98, 3.01], "Al": [2.9, 3.07, 3.09, 3.14]}, "guest_Voronoi_volume_A3": 12.6, "largest_move_of_the_host_A": 0.23, "guest_Hirshfeld_moment_muB": 0.0, "segregation_energy_eV": -0.45}}, {"form": "in place of Al, 1.2 Å from the plane (the roomiest site)", "such_places_per_nm2": 0.79, "r²SCAN": {"site_without_the_guest": {"neighbours": "6 Ru at a mean 2.57 Å, 3 Ti at a mean 3.00 Å and 4 Al at a mean 2.95 Å", "Voronoi_volume_A3": 14.3}, "guest_to_neighbours_A": {"Ru": [2.28, 2.33, 2.34, 2.34, 2.8], "Ti": [2.41, 2.83], "Al": [2.74, 3.06, 3.12, 3.15]}, "guest_Voronoi_volume_A3": 12.8, "largest_move_of_the_host_A": 0.64, "guest_Hirshfeld_moment_muB": 0.0, "segregation_energy_eV": -0.44}}, {"form": "in place of Al, 3.3 Å from the plane (the tightest site)", "such_places_per_nm2": 0.79, "r²SCAN": {"site_without_the_guest": {"neighbours": "8 Ru at a mean 2.60 Å and 6 Al at a mean 2.96 Å", "Voronoi_volume_A3": 13.4}, "guest_to_neighbours_A": {"Ru": [2.3, 2.3, 2.41, 2.42, 2.44, 2.49], "Al": [2.88, 2.91, 3.1, 3.1, 3.21, 3.27]}, "guest_Voronoi_volume_A3": 12.6, "largest_move_of_the_host_A": 0.2, "guest_Bader_charge_e": -0.59, "guest_Hirshfeld_moment_muB": 0.0, "segregation_energy_eV": 0.2}}], "lowest_form": {"segregation_energy_eV": {"r²SCAN": -0.51, "PBEsol": -0.42, "RPBE": -0.5}, "agreement": "The methods agree on the sign. In r²SCAN, PBEsol and RPBE the interface binds the guest. They span 0.09 eV, or 18% of the largest."}, "cohesion": {"method": "The cell is parted between its two materials by 13 Å of vacuum, with a dipole correction, and relaxed. The change in the work of separation is the guest's energy on the faces less that in its lowest form at the interface (Rice and Wang's measure), so a positive one strengthens it and a negative one embrittles it. This is ideal brittle parting, with no plasticity, and it matters only as far as the guest gathers there. r²SCAN relaxed 2 of the potential's forms on the faces. The two materials stay joined at the cell's second interface.", "lab_check": "This sort missed its lab check, of the sign of a guest's effect on adhesion. With the guest in the lowest form that counted on either face, r²SCAN (in some cases r²SCAN+rVV10) had the right sign in 12 of 13 cases where it lowers a measured adhesion, and in 6 of 11 where it raises one (3 of 11 before we found values on oxides' faces unsound, and stopped counting them). With the guest kept on the wire's face those were 9 of 13 and 9 of 11. Most of the measurements are loose, and a bare face can be far more reactive than a real one.", "doubts": ["Some of these results are doubtful; see the notes after them."], "with_the_guest_on_the_face_of_the_wire": {"form": "in place of Al, in the outermost plane of the face of RuAl", "r²SCAN": {"site_without_the_guest": {"neighbours": "6 Ru at a mean 2.58 Å and 4 Al at a mean 2.97 Å"}, "guest_to_neighbours_A": {"Ru": [2.39, 2.39, 2.44, 2.45, 2.45, 2.45], "Al": [2.97, 2.97, 3.13, 3.13]}, "largest_move_of_the_host_A": 0.15, "guest_Bader_charge_e": -0.63, "guest_Hirshfeld_moment_muB": 0.0, "change_in_work_function_eV": -0.08, "segregation_energy_eV": -1.46}, "PBEsol": {"guest_Hirshfeld_moment_muB": 0.0}, "RPBE": {"guest_Hirshfeld_moment_muB": 0.0}, "change_in_work_of_separation_eV_per_guest": {"r²SCAN": -0.95, "PBEsol": -0.89, "RPBE": -0.94}, "at_this_coverage": {"r²SCAN": {"J_m2": -0.12, "percent_of_the_clean_work": -2.5}}, "agreement": "The methods agree on the sign. In r²SCAN, PBEsol and RPBE it lowers the work of this parting, which isn't the easiest. They span 0.06 eV, or 6% of the largest."}, "with_the_guest_on_the_face_of_the_other_material": {"form": "1.7 Å beyond the outermost plane of the face of Ti, with one Al site left empty on the other face", "r²SCAN": {"site_without_the_guest": {"neighbours": "6 Ru at a mean 2.58 Å and 4 Al at a mean 2.97 Å"}, "guest_to_neighbours_A": {"Ti": [2.37, 2.37, 2.66, 2.71]}, "largest_move_of_the_host_A": 0.35, "guest_Hirshfeld_moment_muB": 0.09, "change_in_work_function_eV": 0.16, "segregation_energy_eV": -1.91}, "PBEsol": {"guest_Hirshfeld_moment_muB": 0.0}, "RPBE": {"guest_Hirshfeld_moment_muB": 0.06}, "change_in_work_of_separation_eV_per_guest": {"r²SCAN": -1.4, "PBEsol": -0.75, "RPBE": -1.33}, "at_this_coverage": {"r²SCAN": {"J_m2": -0.18, "percent_of_the_clean_work": -3.7}}, "agreement": "The methods agree on the sign. In r²SCAN, PBEsol and RPBE it lowers the work of separation of the interface. They span 0.65 eV, or 46% of the largest."}, "notes_on_the_results": {"doubts": ["In r²SCAN, PBEsol and RPBE, on the faces, the cell without the guest is magnetic, and the guest can change its moments.", "The clean RuAl parts more easily within itself, so this isn't where the joint would break, and its own atoms may also gain by staying on the other face."]}}, "structure": {"about": "The lowest form at the interface, relaxed in r²SCAN, in Å, from the guest outwards. The interface is normal to z.", "cell": [[8.948, 4.218, 0.0], [-2.983, 12.655, 0.0], [-0.149, -0.954, 22.234]], "atoms": "S 0.00 0.00 0.00; Ru -1.31 -0.20 -1.87; Ru -1.39 1.87 0.21; Ru 1.56 1.80 0.28; Ru 1.55 -0.22 -1.83; Ti 1.01 -0.95 2.02; Ru -1.29 -2.24 0.29; Ti -0.11 1.57 2.35; Al 0.13 1.98 -2.06; Ru 1.71 -2.42 0.30; Al -3.01 -0.19 0.03; Ti -1.78 -0.78 2.39; Al 0.15 -2.37 -2.01; Al 3.20 -0.22 0.06; Ti 2.77 1.34 2.41; Al -2.86 1.91 -2.00; Al 0.13 4.00 0.08; Al 0.14 -0.20 -4.08; Ti -2.96 1.77 2.23; Al 3.09 1.89 -1.95; Al -2.84 -2.30 -1.95; Ti -0.73 -3.51 2.35; Al 3.15 -2.29 -1.97; Al 0.19 -4.44 -0.04; Ru -1.36 4.03 -1.95; Ru -1.37 1.90 -4.09; Ti 3.75 -1.38 2.50; Ru 1.63 4.01 -1.96; Ru -4.36 1.93 0.21; Ti 1.18 0.49 4.60; Ru 1.63 1.89 -4.08; Ru -4.36 -0.21 -2.00; Ti 1.55 3.84 2.51; Ru -1.36 -2.29 -4.07; Ti 1.99 -3.77 2.35; Ti -1.34 4.02 2.54; Al -2.84 4.05 0.08; Ru -4.37 -2.30 0.34; Ru 1.64 -2.29 -4.07; Ti -0.45 -1.81 4.63; Ti -1.65 0.81 4.65; Al -2.85 -0.20 -4.11; Ru 4.62 -0.19 -1.98; Ru -1.36 -4.41 -2.01; Al 3.07 4.00 0.06; Al 3.11 -0.19 -4.09; Ru 1.67 -4.43 -2.02; Ti -4.53 -0.55 2.47; Al -2.78 -4.38 0.04; Ru 4.67 -2.32 0.36; Ti -3.42 -3.15 2.45; Al 3.22 -4.46 -0.01; Ti 2.25 -2.07 4.69; Ti 0.05 3.10 4.80; Al 0.13 4.02 -4.10; Ti -3.26 -1.58 4.77; Al 0.15 -4.40 -4.13; Ru -4.32 4.03 -1.98; Ti 4.02 0.29 4.76; Ru -4.34 1.91 -4.09; Ti 2.86 2.90 4.80; Ru -1.30 6.16 0.24; Ru 1.65 6.13 0.21; Ru -1.35 -0.20 -6.21; Ru -4.34 -2.31 -4.06; Al -2.84 4.02 -4.11; Ru 1.62 -0.20 -6.22; Al 0.16 6.12 -2.00; Al 0.12 1.91 -6.18; Ti -2.82 3.34 4.79; Ti -4.27 4.25 2.52; Al 3.10 4.02 -4.11; Ti -4.46 1.05 4.67; Ti 0.63 -4.47 4.74; Ru 4.62 -2.29 -4.07; Al 0.14 -2.30 -6.17; Ti 0.34 -6.17 2.31; Ru -1.31 -6.47 0.30; Al -2.84 -4.40 -4.13; Ti 4.79 -3.96 2.43; Ti 0.22 6.30 2.25; Ru 4.64 -4.41 -2.01; Ti -2.16 -4.21 4.77; Al 3.14 -4.41 -4.14; Al 0.15 -6.52 -1.97; Ti -2.46 -5.90 2.47; Al -5.78 4.02 0.03; Al -2.85 1.91 -6.20; Al 3.11 1.91 -6.17; Al 3.13 6.13 -2.00; Al -2.85 -2.31 -6.17; Ti 0.97 -1.07 7.09; Ti 3.10 6.15 2.24; Al 3.12 -2.30 -6.18; Ti -0.14 1.48 7.15; Al -2.83 -6.52 -1.95; Ti 1.65 5.48 4.69; Ti 5.13 -2.34 4.80; Ti -1.84 -0.87 7.16; Ti 3.43 -4.64 4.73; Ti -1.17 5.68 4.72; Ru -1.35 6.14 -4.08; Ru -1.35 4.02 -6.21; Ru 1.63 6.13 -4.09; Ru 1.62 4.02 -6.21; Ru -4.34 -0.20 -6.21; Ru 4.60 -0.20 -6.22; Ru -1.35 -4.41 -6.23; Ti 2.66 1.25 7.18; Ru -1.34 -6.51 -4.08; Ru 1.64 -4.41 -6.23; Ti -3.01 1.70 7.14; Ti -0.68 -3.40 7.14; Al -5.81 4.03 -4.12; Ti 3.79 -1.31 7.17; Ti -5.69 3.56 4.77; Ti 1.47 3.78 7.25; Ti 2.11 -3.65 7.16; Ti -1.00 -6.77 4.77; Al 0.12 -0.20 -8.35; Ti -1.37 3.99 7.27; Ru -4.33 4.02 -6.22; Ti -3.48 -3.18 7.20; Ti -4.65 -0.66 7.21; Ru -1.37 1.91 -8.33; Ru 1.60 1.91 -8.30; Al 0.15 6.13 -6.19; Ru -1.36 -2.30 -8.29; Ru 1.63 -2.30 -8.31; Al -2.85 -0.20 -8.33; Al 3.10 -0.19 -8.34; Ru 4.62 -4.41 -6.23; Al 0.15 -6.52 -6.18; Al 0.14 4.03 -8.30; Al 3.13 6.13 -6.20; Ti 0.43 -6.05 7.18; Ti -4.20 4.23 7.27; Al -2.84 -6.52 -6.18; Al 0.15 -4.41 -8.35; Ti -2.35 -5.78 7.21; Ti 0.24 6.36 7.14; Ti -1.58 0.78 9.40; Ti 1.30 0.55 9.48; Ru -4.34 1.92 -8.34; Ti 4.93 -3.94 7.24; Ti -0.39 -1.72 9.47; Al -2.84 4.03 -8.31; Ru 4.59 1.91 -8.28; Al 3.11 4.03 -8.30; Ru 4.61 -2.30 -8.31; Al -2.85 -4.41 -8.34; Ti 3.07 6.14 7.14; Ti 2.36 -1.99 9.44; Al 3.13 -4.40 -8.35; Ti 0.00 3.08 9.70; Ti -3.19 -1.47 9.62; Ti 4.11 0.34 9.56; Ru -1.33 6.14 -8.30; Ti -4.49 0.99 9.39; Ru 1.64 6.14 -8.33; Ti 0.61 -4.45 9.48; Ti 2.89 2.92 9.68; Al 0.09 1.91 -10.35; Al 0.11 -2.29 -10.32; Ti -2.09 -4.11 9.56; Ti -2.89 3.25 9.69; Ru -1.34 -6.52 -8.29; Ru -1.40 -0.24 -10.60; Ru 1.60 -0.18 -10.65; Al 3.06 1.93 -10.30; Al -2.91 -2.29 -10.28; Al -2.86 1.91 -10.39; Ti 1.55 5.39 9.44; Al 3.13 -2.29 -10.33; Ti 5.09 -2.34 9.53; Ti -1.30 5.59 9.52; Ti 3.37 -4.73 9.48; Ru -1.34 4.03 -10.52; Ru 1.61 4.02 -10.52; Ru -4.38 -0.22 -10.54; Ru -1.35 -4.40 -10.63; Ru 4.60 -0.16 -10.63; Ru 1.64 -4.42 -10.66; Ti -5.75 3.46 9.62; Ti -1.10 -6.83 9.56; Al 0.18 6.14 -10.33; Ru -4.30 4.06 -10.55; Al 3.13 8.25 -8.34; Al 0.20 -6.53 -10.29; Ru 4.64 -4.36 -10.62; Al 3.13 6.15 -10.38; Al -2.79 -6.51 -10.29"}, "run_times": ["relaxations with the learned potential PET-MAD, which propose the guest's sites, 3 runs (128 to 192 atoms): 49 to 403 s each on 16 vCPUs (AMD EPYC, Intel Xeon).", "r²SCAN relaxation, 16 runs (128 to 192 atoms): 85 to 2,026 s each on 8 vCPUs (AMD EPYC, Intel Xeon).", "r²SCAN single point, with a search for lower electronic states, in the DFT code, 4 runs (128 to 192 atoms): 162 to 2,268 s each on 16 vCPUs (AMD EPYC, Intel Xeon).", "r²SCAN single point, with a search for lower electronic states, in the DFT code, 2 runs (128 to 192 atoms): 35 to 59 s each on one H200.", "PBEsol stresses of the perfect crystal, for its lattice, in the DFT code (2 atoms): 5 s on 16 vCPUs (AMD EPYC).", "PBEsol single point, with a search for lower electronic states, in the DFT code (128 atoms): 83 s on 16 vCPUs (AMD EPYC).", "PBEsol single point, with a search for lower electronic states, in the DFT code, 3 runs (128 to 192 atoms): 17 to 47 s each on one H200.", "RPBE stresses of the perfect crystal, for its lattice, in the DFT code (2 atoms): 5 s on 16 vCPUs (AMD EPYC).", "RPBE single point, with a search for lower electronic states, in the DFT code (128 atoms): 125 s on 16 vCPUs (AMD EPYC).", "RPBE single point, with a search for lower electronic states, in the DFT code, 4 runs (128 to 192 atoms): 21 to 40 s each on one H100.", "r²SCAN single point, with a search for lower electronic states, in the DFT code, 7 runs (192 atoms): 59 to 71 s each on one H100.", "PBEsol single point, with a search for lower electronic states, in the DFT code, 3 runs (192 atoms): 41 to 60 s each on one H100.", "RPBE single point, with a search for lower electronic states, in the DFT code, 2 runs (192 atoms): 24 to 33 s each on one H200.", "r²SCAN relaxation (192 atoms): 27 s on one H200.", "r²SCAN relaxation (192 atoms): 1,816 s on 16 vCPUs (Intel Xeon).", "r²SCAN relaxation, 2 runs (192 atoms): 33 to 43 s each on one H100."]}